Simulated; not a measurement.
{"formula": "FeCl2", "space_group": "R-3m", "property": "relaxed structure and ground state", "method": {"name": "r²SCAN0", "program": "dft", "in_general": "The crystal is relaxed with density functional theory in a plane-wave PAW code, using r²SCAN0, a hybrid of r²SCAN with a quarter of exact exchange, with spin. DFT starts from a learned potential's guess (PET-MAD or PET-OMat) where that lies near the starting structure, and from the starting structure too where the guess goes far. A few collinear magnetic orders are tried wherever a moment survives, and the relaxation keeps the starting symmetry unless such an order lowers it. All this is at 0 K, for perfectly ordered crystals, without zero-point energy, spin–orbit coupling, a Hubbard U or long-range dispersion forces. Here r²SCAN relaxes each crystal first and searches its magnetic orders. r²SCAN0 then relaxes it again on a coarser k-mesh, and its energy is corrected to the usual mesh by the change that r²SCAN shows between the two. In HSE06, where we tested it, that leaves an error of about 2 meV per atom in an insulator, and up to 20 in a metal. Where both functionals give a crystal no moments and a gap of over 0.15 eV, and r²SCAN shows that the coarser mesh displaces its structure, that is corrected in the same way."}, "structure": {"cell": {"a": 3.6, "c": 18.271}, "sites": [["Fe", "3a", 0, 0, 0], ["Cl", "6c", 0, 0, 0.2585]], "relaxed_in": "r²SCAN0", "starting_structure": "a calculated one from the Materials Project", "before_relaxation": {"space_group": "R-3m", "cell": {"a": 3.526, "c": 18.275}, "sites": [["Fe", "3a", 0, 0, 0], ["Cl", "6c", 0, 0, 0.2579]]}}, "values": {"volume_Å3_per_atom": 22.78, "density_g_per_cm3": 3.08, "formation_energy_eV_per_atom": -1.546, "band_gap_eV": 4.93, "least_direct_gap_eV": 4.93, "magnetic_order": "antiferromagnetic", "net_spin_moment_μB_per_formula_unit": 0.0, "largest_atomic_spin_moment_μB": 3.66}, "notes_on_the_results": {"notes": ["Relaxed FeCl₂: space group R-3m, 3 atoms in the primitive cell, 22.78 Å³ per atom, 3.08 g/cm³", "Neighbours: Fe has 6 Cl at 2.49 Å [FeCl₆ octahedron]. Cl has 3 Fe at 2.49 Å. The shortest Fe–Fe distance is 3.60 Å.", "The strongest bonds, judged by their lengths, form layers, and the shortest contact between those is Cl–Cl at 3.95 Å.", "Formation energy: −1.546 eV per atom, from ferromagnetic bcc Fe (space group Im-3m) and Cl₂ molecules.", "Magnetism: undecided, since the states that were compared may fill their orbitals differently. The results here are for the one that ends lowest, which is antiferromagnetic, with no net moment. That doubt is from r²SCAN's search. Spins are opposed in 2/3 of the Fe–Fe pairs at 3.60 Å. The spins form (110) layers 1.8 Å apart, two up and two down. The moments within atomic spheres, whose radii are about 0.4 of each atom's shortest bond and so grow with it, are Fe ±3.66 μB. r²SCAN searched the magnetic orders from 13 collinear starts, and its best with opposed spins was then relaxed in r²SCAN0, as were parallel spins. In r²SCAN0 it lies 10.7 meV per Fe below them.", "This order strains the crystal by up to 1.4%, which is averaged out in the structure above. Before that averaging, Fe has 6 Cl (2 at 2.47, 2 at 2.48 and 2 at 2.51 Å).", "r²SCAN had relaxed the crystal to 22.38 Å³ per atom.", "Band gap (r²SCAN0): 4.93 eV, direct. That is in the zone of the magnetic cell, which is 4 times as large as the crystal's primitive cell and folds its bands. On this structure r²SCAN's gap is 0.83 eV, and direct."]}, "run_times": {"this_calculation": ["r²SCAN single point, 18 runs: from 1 s (3 atoms, 256 k-points, light settings) to 89 s (6 atoms, 128 k-points, spin-polarised, light settings) on 4 vCPUs, summing to 7.5 min.", "r²SCAN single point, 3 runs (spin-polarised): from 9 s (12 atoms, 64 k-points, light settings) to 18 s (3 atoms, 2,916 k-points) on 16 vCPUs, summing to 44 s.", "r²SCAN relaxation, 2 runs (3 atoms, 578 k-points, spin-polarised): 44 s (2 steps) and 71 s (12 steps) on 4 vCPUs.", "r²SCAN relaxation, 4 runs (spin-polarised): from 19 s (3 atoms, 4,000 k-points, 3 steps) to 94 s (12 atoms, 72 k-points, 15 steps) on 16 vCPUs, summing to 3.2 min.", "r²SCAN0 single point, 5 runs (spin-polarised): from 55 s (3 atoms, 256 k-points) to 7.7 min (12 atoms, 64 k-points) on 16 vCPUs, summing to 17 min.", "PBEsol+U single point, 4 runs (spin-polarised): from 1 s (3 atoms, 32 k-points) to 4 s (12 atoms, 8 k-points) on 4 vCPUs (AMD EPYC), summing to 10 s.", "PBEsol+U search for the lowest filling of the orbitals, 2 runs (spin-polarised, light settings): 12 s (12 atoms, 8 k-points) and 12 s (3 atoms, 32 k-points) on 4 vCPUs.", "r²SCAN0 relaxation, 2 runs (spin-polarised): 14 min (3 atoms, 256 k-points, 12 steps) and 26 min (12 atoms, 64 k-points, 5 steps) on 16 vCPUs.", "r²SCAN single point with band energies, 2 runs (12 atoms, 144 k-points, spin-polarised): 20 s (bands at 12 k-points) and 31 s (bands at 162 k-points) on 16 vCPUs (AMD EPYC).", "r²SCAN0 single point with band energies (12 atoms, 36 k-points, bands at 2 k-points, spin-polarised): 2.0 min on 16 vCPUs (AMD EPYC).", "Together these used 18 vCPU-hours."]}}